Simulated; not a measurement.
{"formula": "Sc3Fe2Ga6", "space_group": "Pnma", "property": "electric field gradients and quadrupole couplings", "method": {"name": "r²SCAN", "program": "dft", "known_error": "In our tests on 74 crystals, none a known magnet or with a U, 83 quadrupole couplings lay typically 10% from the measured ones, but small ones can be far off, and in four salts with nearly degenerate d orbitals Fe's Mössbauer splittings were mostly 1.6 to 3 times too large."}, "notes": ["The gradients are for atoms at rest. Vzz is the tensor's principal value of largest size. A coupling is the size of eQVzz/h, for the isotope's tabulated quadrupole moment Q (Stone, IAEA, INDC(NDS)-0833, 2021). A site's number counts its element's sites in the structure's order.", "The remaining notes are on the crystal's structure and ground state.", "r²SCAN puts the magnetic metals Cr, Fe and Co too low in energy beside many of their compounds, so one that has been made can seem unstable, most of all where that element is among its competing phases.", "r²SCAN can give a metal moments that are too large, or that the real one lacks, and can choose the wrong order."], "caution": "Some of these results are doubtful; see the notes after them.", "values": {"sites": {"Sc1": {"Vzz_1e21_V_per_m2": -2.31, "asymmetry": 0.39, "isotope": "45Sc", "quadrupole_coupling_size_MHz": 12.3, "highest_NQR_line_MHz": 2.59}, "Sc2": {"Vzz_1e21_V_per_m2": -2.45, "asymmetry": 0.59, "isotope": "45Sc", "quadrupole_coupling_size_MHz": 13.0, "highest_NQR_line_MHz": 2.69}, "Fe1": {"Vzz_1e21_V_per_m2": 3.2, "asymmetry": 0.34}, "Fe2": {"Vzz_1e21_V_per_m2": -1.8, "asymmetry": 0.85}, "Ga1": {"Vzz_1e21_V_per_m2": 8.01, "asymmetry": 0.92, "Vzz_axis": "along b", "isotope": "69Ga", "quadrupole_coupling_size_MHz": 33.1, "highest_NQR_line_MHz": 18.7}, "Ga2": {"Vzz_1e21_V_per_m2": -5.15, "asymmetry": 0.3, "Vzz_axis": "towards a neighbouring Fe", "isotope": "69Ga", "quadrupole_coupling_size_MHz": 21.3, "highest_NQR_line_MHz": 10.8}, "Ga3": {"Vzz_1e21_V_per_m2": -5.44, "asymmetry": 0.87, "isotope": "69Ga", "quadrupole_coupling_size_MHz": 22.5, "highest_NQR_line_MHz": 12.6}, "Ga4": {"Vzz_1e21_V_per_m2": 4.99, "asymmetry": 0.94, "isotope": "69Ga", "quadrupole_coupling_size_MHz": 20.6, "highest_NQR_line_MHz": 11.7}}}, "structure": {"cell": {"a": 8.031, "b": 8.429, "c": 10.507}, "sites": [["Sc", "4c", 0.0466, 0.25, 0.0675], ["Sc", "8d", 0.0693, 0.5533, 0.6415], ["Fe", "4c", 0.1441, 0.25, 0.7587], ["Fe", "4c", 0.1847, 0.25, 0.5235], ["Ga", "4c", 0.2217, 0.25, 0.2892], ["Ga", "4c", 0.3973, 0.25, 0.9161], ["Ga", "8d", 0.1086, 0.5892, 0.1529], ["Ga", "8d", 0.2048, 0.0049, 0.9146]], "relaxed_in": "r²SCAN", "starting_structure": "a measured one from the Crystallography Open Database"}, "ground_state": {"method": "r²SCAN", "program": "dft", "energy_above_hull_meV_per_atom": 31, "magnetic_order": "antiferromagnetic"}, "notes_on_the_results": {"notes": ["By Löwdin's projections, Ga1's p orbital along the axis of Vzz holds 0.71 electrons, and the two across it 0.95 each on average; Ga2's p orbital along the axis of Vzz holds 0.93 electrons, and the two across it 0.83 each on average; Ga3's p orbital along the axis of Vzz holds 0.89 electrons, and the two across it 0.77 each on average. These counts move charge from anions to cations, so they compare only between sites with like neighbours, and to about 0.03 electron. In our tests such counts followed large changes of a gradient, but not always those of about 10%.", "At Sc1, Sc2, Fe1 and Fe2, a coarser mesh of k-points may change the gradient by up to a quarter, or by 0.04 × 10²¹ V/m² where it is small.", "The gradients are those of the magnetic state, whose order, uneven filling of the orbitals or slight distortion can give a site a gradient or an asymmetry that the structure's symmetry forbids. Where it makes a site's atoms differ, the largest is given. Vzz runs from −5.44 to −5.00 at Ga3 and from −2.45 to −2.22 at Sc2. An NQR line leaves out the hyperfine field of that order, which would split it.", "Where the asymmetry is near 1, Vzz's sign and axis say little.", "The remaining notes are on the crystal's structure and ground state.", "In its magnetic order, a distortion shifts atoms by up to 0.02 Å, which is averaged out in the structure that is given."]}, "run_times": {"this_property": ["r²SCAN single point with electric field gradients (88 atoms, 72 k-points, spin-polarised): 8.6 min on 32 vCPUs (AMD EPYC).", "r²SCAN single point with electric field gradients (88 atoms, 36 k-points, spin-polarised): 9.2 min on 16 vCPUs (AMD EPYC).", "r²SCAN single point (88 atoms, 72 k-points, spin-polarised): 11 min on 32 vCPUs (AMD EPYC).", "Together these used 13 vCPU-hours."]}}